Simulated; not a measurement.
{"material": "amorphous Cu₅₅Zr₄₅", "family": "amorphous metals", "design": {"base": "Cu", "second": "Zr", "second_percent": 45, "third": null, "third_percent": 0, "fourth": null, "fourth_percent": 0}, "nominal_atomic_percent": {"Cu": 55.0, "Zr": 45.0}, "method": "One cell of this glass, which learned potentials quenched from the melt and DFT then relaxed. One cell's values scatter about the glass's. So fast a quench leaves more disorder than a real glass has, and the composition may really crystallise or unmix. VASP then calculated the cells in r²SCAN at one k-point, without spin. A cell counts as relaxed if no force is over 0.15 eV/Å. For the moduli, our DFT code relaxed the atoms of this cell further, to a tolerance of 0.01 eV/Å, in r²SCAN at one k-point, at VASP's volume and with spin treated as in VASP. No atom moved by more than 0.09 Å. Our DFT code then relaxed the atoms again under each of six strains, at ±1%. A cell gives no moduli if an atom then moves by over 0.15 Å. One k-point is coarse for a metal, so a finer mesh could move the moduli either way. The moduli are Voigt's averages, an upper bound. Neighbours are counted within the mean of their solid-angle shells, and their means are over the atoms. The mean bond length averages each kind of bond's median. The formation energy is from the elements' crystals and molecules, whose runs had their own cutoff and k-meshes, with no correction.", "check_against_measurements": {"summary": "Against measurements on amorphous metals, this method's mean error, and its root-mean-square error in a change, were: density 3% high and 9% (31 cases); Young's modulus 9% low and 17% (58 cases, and 2 with no value). Over amorphous materials of all sorts, they were 1% high and 2% for 50 bond lengths, and 1% high and 13% for 53 coordination numbers. No formation energy or thermal conductivity was compared. Magnetisations were compared almost only for alloys rich in Fe, Co and Ni. The spins start parallel, so a dilute alloy can keep a moment here and really be no ferromagnet, as Co₄₅Y₅₅ did, with 0.12 T. Moduli for which DFT relaxed the atoms under strain, as here, weren't compared with measurements. In those that were, a learned potential proposed how the atoms shift, which relaxes them less fully, and so gives stiffer values. So this record's method is probably further below measured moduli, on average, than that comparison shows.", "properties": {"density": {"bar": "missed, with an error in a change of 9%, against a bar of 5.5% and 80% for predicting no change", "least_change_taken_as_resolved": "10%"}, "Young's modulus": {"bar": "unchecked", "least_change_taken_as_resolved": "22%"}}}, "atoms_in_the_cell": {"Cu": 56, "Zr": 46}, "density_g_per_cm3": 7.515, "youngs_modulus_gpa": 73.881, "mean_coordination": 12.078, "mean_bond_length_angstrom": 2.871, "formation_energy_ev_per_atom": -0.057, "bulk_modulus_gpa": 122.166, "shear_modulus_gpa": 26.401, "failures": [], "structure_from_the_learned_potential": {"cubic_cell_side_angstrom": 11.975, "positions_angstrom": {"Cu": [[11.587, 8.46, 5.584], [0.414, 11.675, 8.932], [3.79, 5.085, 6.071], [8.315, 11.419, 6.243], [9.582, 6.535, 1.991], [3.825, 9.172, 6.158], [5.069, 7.05, 6.72], [8.371, 10.197, 8.617], [8.4, 7.119, 11.95], [2.059, 0.038, 2.971], [7.805, 9.212, 10.901], [3.647, 0.966, 1.296], [5.242, 0.983, 3.122], [5.969, 4.183, 11.226], [6.703, 7.858, 5.246], [7.888, 3.79, 5.058], [6.77, 2.915, 3.18], [9.102, 10.748, 3.888], [4.568, 3.048, 4.399], [11.875, 5.094, 1.586], [2.927, 0.172, 10.037], [8.661, 6.27, 4.553], [5.908, 2.532, 8.273], [6.65, 7.802, 8.713], [7.289, 0.514, 8.238], [3.8, 2.953, 9.422], [7.131, 5.15, 1.32], [5.921, 3.998, 6.405], [1.335, 7.82, 3.654], [2.075, 6.513, 1.532], [10.508, 6.35, 6.601], [10.72, 10.972, 5.867], [10.132, 4.041, 5.74], [8.305, 2.752, 7.136], [7.753, 0.706, 3.126], [11.719, 9.949, 0.782], [7.708, 5.651, 9.917], [11.813, 3.388, 3.813], [4.126, 10.756, 2.699], [4.827, 0.412, 8.22], [4.65, 6.348, 1.687], [3.341, 7.811, 11.697], [10.62, 8.117, 11.504], [5.053, 8.929, 1.216], [3.554, 10.344, 8.371], [9.858, 8.339, 3.726], [11.701, 7.726, 1.771], [10.811, 9.843, 7.998], [2.314, 9.922, 4.342], [0.49, 3.808, 11.274], [3.627, 10.847, 0.127], [2.292, 2.278, 4.197], [10.957, 2.746, 1.324], [2.655, 2.325, 11.395], [2.443, 0.343, 7.704], [11.924, 1.148, 3.007]], "Zr": [[7.972, 3.021, 9.749], [5.198, 5.194, 8.721], [0.168, 7.486, 8.315], [5.89, 5.389, 4.135], [11.792, 10.362, 3.488], [1.547, 9.621, 10.384], [10.039, 0.857, 7.98], [11.405, 6.096, 4.084], [1.974, 5.084, 8.654], [5.232, 1.349, 10.974], [9.271, 4.037, 2.871], [4.183, 7.991, 3.779], [8.035, 0.026, 10.8], [2.16, 9.231, 1.581], [2.08, 6.997, 6.046], [1.328, 10.021, 6.914], [8.981, 8.759, 6.22], [5.338, 10.087, 10.326], [0.695, 0.929, 5.75], [6.461, 1.392, 5.658], [3.47, 2.612, 6.804], [2.595, 5.046, 3.66], [3.785, 11.869, 5.266], [6.467, 10.4, 4.183], [6.318, 11.295, 1.177], [3.367, 7.729, 8.913], [9.753, 1.43, 4.744], [10.511, 1.871, 10.829], [9.32, 7.588, 9.297], [9.09, 9.434, 1.35], [9.711, 4.848, 11.746], [7.159, 7.668, 2.585], [1.059, 0.215, 0.187], [1.573, 2.944, 1.717], [5.892, 7.013, 11.322], [10.663, 4.381, 8.719], [7.986, 5.642, 7.098], [10.55, 10.634, 10.527], [0.75, 4.087, 6.238], [0.606, 6.51, 11.188], [6.029, 10.038, 7.228], [7.708, 2.321, 0.721], [1.077, 2.232, 9.049], [9.927, 0.282, 1.452], [3.252, 5.058, 11.427], [4.716, 3.526, 1.634]]}}, "structure_relaxed_by_dft": {"cubic_cell_side_angstrom": 11.967, "positions_angstrom": {"Cu": [[11.559, 8.425, 5.63], [0.374, 11.736, 8.991], [3.846, 5.128, 6.019], [8.307, 11.456, 6.26], [9.621, 6.505, 2.005], [3.757, 9.194, 6.169], [5.028, 7.14, 6.734], [8.289, 10.135, 8.616], [8.397, 7.051, 0.02], [2.038, 0.06, 2.899], [7.771, 9.19, 10.934], [3.67, 0.91, 1.211], [5.246, 0.98, 3.066], [5.898, 4.102, 11.162], [6.696, 7.8, 5.25], [7.972, 3.785, 5.046], [6.829, 2.89, 3.187], [9.068, 10.695, 3.888], [4.596, 3.007, 4.39], [11.93, 5.07, 1.645], [2.917, 0.154, 9.979], [8.686, 6.255, 4.548], [5.968, 2.556, 8.271], [6.602, 7.816, 8.712], [7.262, 0.508, 8.235], [3.928, 3.114, 9.49], [7.13, 5.081, 1.296], [5.955, 3.995, 6.361], [1.335, 7.822, 3.702], [2.139, 6.59, 1.619], [10.448, 6.336, 6.646], [10.686, 11.01, 5.878], [10.227, 3.943, 5.774], [8.29, 2.758, 7.142], [7.721, 0.632, 3.044], [11.658, 9.916, 0.822], [7.685, 5.658, 9.935], [11.909, 3.387, 3.825], [4.083, 10.783, 2.665], [4.794, 0.475, 8.133], [4.683, 6.273, 1.759], [3.351, 7.872, 11.69], [10.584, 8.051, 11.484], [5.008, 8.877, 1.284], [3.537, 10.411, 8.312], [9.902, 8.308, 3.719], [11.703, 7.704, 1.807], [10.732, 9.85, 8.003], [2.319, 9.95, 4.334], [0.483, 3.8, 11.27], [3.569, 10.792, 0.068], [2.347, 2.261, 4.158], [10.959, 2.708, 1.276], [2.699, 2.289, 11.363], [2.366, 0.411, 7.65], [11.895, 1.135, 2.959]], "Zr": [[8.002, 3.097, 9.763], [5.214, 5.302, 8.681], [0.123, 7.515, 8.35], [5.924, 5.346, 4.088], [11.788, 10.388, 3.554], [1.495, 9.62, 10.364], [10.068, 0.928, 7.887], [11.43, 6.049, 4.193], [1.97, 5.137, 8.791], [5.278, 1.273, 10.872], [9.358, 4.024, 2.847], [4.21, 8.002, 3.84], [7.993, 0.005, 10.774], [2.092, 9.277, 1.573], [2.09, 6.998, 6.113], [1.243, 10.085, 6.896], [8.931, 8.798, 6.182], [5.279, 9.972, 10.286], [0.671, 0.987, 5.667], [6.462, 1.375, 5.602], [3.565, 2.681, 6.863], [2.583, 4.985, 3.648], [3.755, 11.909, 5.276], [6.382, 10.378, 4.138], [6.278, 11.223, 1.111], [3.29, 7.807, 8.925], [9.706, 1.426, 4.651], [10.475, 1.811, 10.778], [9.246, 7.573, 9.292], [9.017, 9.405, 1.364], [9.849, 4.851, 11.706], [7.171, 7.682, 2.607], [1.01, 0.217, 0.098], [1.581, 2.886, 1.671], [5.881, 6.954, 11.385], [10.667, 4.324, 8.666], [7.947, 5.67, 7.07], [10.503, 10.6, 10.542], [0.87, 4.077, 6.327], [0.687, 6.605, 11.258], [5.989, 10.024, 7.173], [7.697, 2.3, 0.722], [1.099, 2.287, 9.072], [9.95, 0.214, 1.405], [3.2, 5.017, 11.552], [4.708, 3.44, 1.607]]}}, "run_times": ["tight r²SCAN relaxation in our DFT code, 6 runs (98 to 102 atoms): 34 to 118 s each on 16 vCPUs (AMD EPYC, Intel Xeon).", "r²SCAN relaxations in our DFT code at a strain of each sign, 31 runs (98 to 102 atoms): 68 to 244 s each on 16 vCPUs (AMD EPYC, Intel Xeon)."]}